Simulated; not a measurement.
{"formula": "CaCdPH", "space_group": "P6_3mc", "property": "spin–orbit splittings at the band edges", "method": {"name": "r²SCAN with spin–orbit coupling", "program": "dft", "known_error": "In our tests on 11 semiconductors with no atom heavier than tellurium, r²SCAN's split-off energies were typically 5% under the measured ones (in Carrier and Wei, arXiv:cond-mat/0403409), while its gaps are usually too narrow, and its spin splittings have had only one test against measurement (Sakano et al., arXiv:1205.3005)."}, "notes": ["The bands, and so the gap, were made self-consistent with spin–orbit coupling, with no atom moved.", "Coordinates of k are in the reciprocal axes of the conventional cell.", "The remaining notes are on the crystal's structure and ground state.", "The gap in r²SCAN is typically 20 to 30% too narrow, by our tests."], "values": {"r²SCAN_gap_without_the_coupling_eV": 1.47, "r²SCAN_gap_with_the_coupling_eV": 1.46, "valence_top_at": "near k = (0.02, 0.02, 0)", "conduction_bottom_at": "M", "valence_spin_splitting_meV": 24, "conduction_spin_splitting_meV": 0, "conduction_spin_splitting_coefficient_α_eV_Å": 0.09}, "structure": {"cell": {"a": 4.237, "c": 9.785}, "sites": [["Ca", "2b", "1/3", "2/3", 0], ["Cd", "2a", 0, 0, 0.2471], ["P", "2b", "1/3", "2/3", 0.3287], ["H", "2a", 0, 0, 0.0575]], "relaxed_in": "r²SCAN", "starting_structure": "a calculated one from the Alexandria database"}, "ground_state": {"method": "r²SCAN", "program": "dft", "energy_above_hull_meV_per_atom": 5, "magnetic_order": "none"}, "notes_on_the_results": {"notes": ["Without the coupling, neither edge is a threefold level that lies clear of the other bands, so no split-off energy is given.", "Spins at the valence edge: the band's two branches lie 24 meV apart. The edge lies 0.062 Å⁻¹ from Γ, where time reversal makes them meet, and 27 meV higher than the band there. That is more than the splitting, so the edge has been moved by something else, and no linear coefficient describes it. Close to Γ the band's branches part by 2αk, with α of 0.31 eV Å across [0 0 1] and next to nothing along it, which doesn't count as the edge's.", "Spins at the conduction edge: the band's two branches lie within 1 meV of each other. Near M they part by 2αk, with a linear coefficient α of 0.09 eV Å along [0 1 0] and next to nothing across it. The spins keep mostly to one axis, along [2 1 0]. Their component along it makes up 100% of their squared length, with each direction of k weighted by its splitting squared. The points that are equivalent to it, or nearly, have other axes, and over them all the share is 50%. Rashba's pattern makes up 45% of the spins' squared length, with the same weights."]}, "run_times": {"this_property": ["r²SCAN+SOC single point with band energies (8 atoms, 81 k-points, with a search for the band edges over many further k-points): 15 s on 16 vCPUs (Intel Xeon)."]}}